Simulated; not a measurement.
{"formula": "Cd3BeS4", "space_group": "I-42m", "property": "point defect", "of": {"defect": "Ni on Cd's site", "site": ["Cd", "2a", 0, 0, 0]}, "method": {"name": "HSE06 supercell at one k-point, with the atoms held where r²SCAN left them after a search in PBEsol, and corrected for its size", "program": "VASP 6.6.1, with our DFT code for the band gap and the permittivities, and pydefect 0.10.1 for the correction", "known_error": "Twelve levels of V to Ni in five semiconductors, none an oxide or halide, lay 0.2 eV too near the valence band on average and up to 0.75."}, "notes": ["Where Ni has a partly filled d or f shell, its levels are less sure, since its structures and spins come from semilocal functionals, and a hybrid too can misplace such a shell.", "An electron that might trap itself beside it wasn't sought. Only the nearest neighbours are listed, so longer bonds may be left out.", "The remaining notes are on the crystal's structure and ground state.", "The gap in r²SCAN is typically 20 to 30% too narrow, by our tests."], "caution": "Some of these results are doubtful; see the notes after them.", "structure": {"cell": {"a": 5.634, "c": 11.119}, "sites": [["Cd", "2a", 0, 0, 0], ["Cd", "4d", 0, 0.5, 0.25], ["Be", "2b", 0, 0, 0.5], ["S", "8i", 0.2186, 0.2186, 0.3887]], "relaxed_in": "r²SCAN", "starting_structure": "a calculated one from the Alexandria database"}, "values": {"host_band_gap_eV": 2.71, "stable_charges": [0, -1], "transition_levels": [{"charges": "0/-1", "above_valence_band_eV": 2.2, "below_conduction_band_eV": 0.51}]}, "ground_state": {"method": "r²SCAN", "program": "our DFT code", "energy_above_hull_meV_per_atom": 32, "magnetic_order": "none"}, "notes_on_the_results": {"notes": ["Charges from +2 to −2 were calculated, in a supercell of 48 atoms whose images lie 10.5 Å apart. There, at one mean-value k-point, away from Γ, VASP relaxed 25 defect structures with PBEsol, and then, with r²SCAN, the best at each charge that the defect held. A relaxation stops, often at its first step in the second functional, once it is predicted to gain under 4 meV more in the first or 8 meV in the second, and that gain is counted. One that runs out of steps may have up to 50 meV left. The size correction (after Kumagai and Oba) uses a static permittivity of 8.9 to 9.2 by axis. Of two sites it is on the one that is lowest at a charge of 0, by 0.12 eV in PBEsol. Its other charges were started only there, and on another site its levels may differ.", "VASP then ran HSE06 on three of the defect's structures and on the perfect cell, with the atoms held. Those are the states that were stable in r²SCAN or might become so, with any other spin that lay lowest in PBEsol but that neither of the two could hold, and the hybrid hasn't tested any other charge. The valence-band top is the perfect cell's highest level, moved by r²SCAN's step from its k-point to the true top, and the gap of 2.7 eV is HSE06's by our DFT code.", "As the Fermi level rises through the gap, the defect's charge goes from 0 to −1. (0/−1) lies 2.20 eV above the valence-band top and 0.51 eV below the conduction-band bottom. No positive state was found to be stable in the gap (though the crossing (+1/0) lies only 0.12 eV inside the valence band).", "Counting from the valence-band top, the study from r²SCAN's energies, in the same gap, has (+1/0) at 0.37 eV; (0/−1) at 2.21 eV.", "At a charge of 0, with two unpaired electrons and 88% of the atoms' spin on one Ni, it has 4 S at 2.33 to 2.38 Å, where Cd had 4 S at 2.56 Å. At a charge of −1, with one unpaired electron and 95% of the atoms' spin on one Ni, it has 4 S at 2.35 Å, where Cd had 4 S at 2.56 Å.", "HSE06 often makes so wide a gap too narrow, by a few tenths of an eV or, in the widest, by over 2 eV, so levels may lie further from one edge or both than is given, and one just inside the true gap may be missed."]}, "run_times": {"this_property": ["Our DFT code, r²SCAN single point (8 atoms, 75 k-points): 5 s on 4 vCPUs (AMD EPYC 9R45).", "Our DFT code, HSE06 single point with band energies (8 atoms, 75 k-points, bands at 2 k-points): 43 s on 16 vCPUs (Intel Xeon).", "Our DFT code, r²SCAN single point with band energies (8 atoms, 5×5×5 k-mesh, bands at 4 k-points): 8 s on 4 vCPUs (Intel Xeon Platinum 8175M).", "Our DFT code, r²SCAN DFPT Γ-point phonons, permittivity and Born charges with their ground state (8 atoms, 5×5×5 k-mesh, further k-points of its own for the field's response): 28 s on 16 vCPUs (AMD EPYC).", "pydefect, finite-size charge corrections, 26 runs: 2 to 3 s each on 4 vCPUs, summing to 68 s.", "Its runs, timed or not, include those on the perfect crystal, and the semilocal search for the defect's structures."]}}